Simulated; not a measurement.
{"formula": "GeSi", "crystal": "ordered SiGe", "space_group": "F-43m", "property": "how much a point defect lowers the lattice thermal conductivity", "of": {"defect": "O on Ge's site", "site": "4a (0, 0, 0)", "charge": -1, "unpaired_electrons": 1, "guest's_distance_from_that_site_in_r²SCAN_Å": 1.21, "masses_amu": {"O": 16.0, "Ge": 72.6}, "1e20_per_cm3_as_percent_of_the_atoms": 0.21}, "series": ["Defects on Ge's site in ordered SiGe, at a charge of −1, as scatterers of heat", "O on Ge's site in ordered SiGe, at each charge, as a scatterer of heat", "O on Ge's site in different crystals, at a charge of −1, as a scatterer of heat"], "method": {"programs": "VASP 6.6.1 for the forces, phono3py 4.13 for three-phonon scattering and the Boltzmann equation, FourPhonon 1.3 for four-phonon scattering, and our own scripts for the sum over the three lowest branches, isotope scattering (by Tamura's formula), relaxations, force constants and T-matrix", "steps": ["The defect's spin and starting structure were taken from a separate search of ours in VASP, among several structures. By that search's energies in r²SCAN, set against HSE06's band edges, this is its stable charge for Fermi levels from 0.61 to 1.09 eV above the valence-band top, in a gap of 1.09 eV.", "It was relaxed in r²SCAN in supercells of 64 and 216 sites, and from r²SCAN's structure in HSE06 and in PBEsol in 64, each at that method's own lattice constants, in a uniform background charge, with its spin held. Since one k-point can distort a defect in the small supercell, r²SCAN relaxed it there with 4 symmetric ones, and the force that one alone then leaves was taken out of the other two methods' relaxations. Its distances and stretching constants are given for the large supercell in r²SCAN, and for the small one in the other two. ", "In each of those, force constants were calculated for the guest and its first neighbours, and for any far-moved or spin-bearing atoms and their neighbours, by moves of ±0.02 Å, with symmetry used for equivalent atoms. In r²SCAN's small supercell that was done for the nearest 19 atoms, out to about the second neighbours, and every method takes the outer ones' part from there. HSE06 and PBEsol take the change from the small supercell to the large one from r²SCAN. Further out, to about 11 Å, the change in the force constants comes from the defect's strain and the pure crystal's third-order constants.", "Each phonon's rate of scattering is the T-matrix's, which holds to all orders for one defect in an endless crystal (after Mingo and others, 2010). It's averaged over the defect's orientations, multiplied by the concentration, and added to the phonon's other rates. A rate that is given for a frequency is a weighted mean over the phonons within about 12% of it, each scaled to it as the fourth power (or within about 20% and as the square, for the pure crystal's). So near a sharp resonance it can be far from the rate at that very frequency. Mass and bonds interfere, so their separate parts don't add up to the whole. A resonance here is a frequency at which one scattering channel's phase shift rises through an odd multiple of π/2, where that channel scatters as strongly as it can. It may be sharp or very broad, and is counted only if the shift goes on by at least 0.1π before it falls back. The shifts are found with the crystal's spectrum smoothed over about 0.2% of its highest frequency, so a resonance that needs a sharper feature of that spectrum, such as a flat band's edge, isn't counted. In 200 tests on coarser grids of frequencies and wavevectors, 96% gave the same result within 3%. In the others the lowest resonance moved by up to 60%, or was found on only one grid.", "The pure crystal was relaxed in each method, at 0 K and with no thermal expansion. HSE06's was relaxed in r²SCAN with the hybrid's change in the forces and stress added, as found in a supercell of 64 atoms.", "Its harmonic force constants come from moving each atom by ±0.02 Å, in r²SCAN in a supercell of 216 atoms. HSE06's and PBEsol's are those, plus the method's own difference from r²SCAN in 64 atoms. Each supercell has one k-point, away from Γ, and a cutoff of 420 eV. The host's Ge has its d shell in the PAW core. The dipoles' long-range part has VASP's Born charges in PBEsol, and the electronic permittivity in r²SCAN from our DFT code.", "Its third- and fourth-order constants were fitted to the forces in small, randomly shaken supercells, in r²SCAN and in PBEsol. HSE06 has no fit of its own. It takes r²SCAN's, with the third order multiplied by 1.01, the ratio of the two methods' cubic forces in one shaken supercell.", "The conductivity is the lattice's alone, with three-phonon, four-phonon and natural isotope scattering, and is a mean over directions unless one is named. Relaxation times were summed over a mesh of 29,791 wavevectors, except in the three lowest branches, which our own script summed over 6,000 distinct ones that crowd towards Γ. There the three- and four-phonon rates are interpolated, with the three-phonon ones near Γ calculated on meshes two and four times as fine. For longer waves than were calculated, both are taken to fall as the square of the frequency. What the full solution of the Boltzmann equation adds to the relaxation times' result was taken from a mesh of 9,261 wavevectors, and the tunnelling between branches was added."], "known_error": "This method missed our pass mark against measurements at 300 K. For 11 impurities that give few free carriers, r²SCAN's added thermal resistivity is typically off by a factor of 1.6, either way, where the mark was 1.5. The worst three are off by 2.5 to 3, and the conductivity itself typically by 22%. Of 21 pairs of their samples that differ clearly, 15 are in the right order. A twelfth impurity gave no result. It's much worse for dopants that give free carriers. For five in Si, 3C-SiC and GaN, the measured added resistivity is typically four times r²SCAN's, and can be far more, probably because the carriers' own scattering is left out. So these values aren't those of a crystal with that many free carriers. The change in the force constants is cut off beyond the nearest atoms, in every method alike. Against r²SCAN's own forces for a frozen sound wave, on ten dopants, that put the bonds' part of the scattering off by about 10% in the middle of the acoustic band, and by a typical factor of 1.5 (2.7 at worst) at the lowest frequencies tested, either way. Against published calculations of 12 defects, r²SCAN's added resistivity is within 40% for nine. For three shallow dopants it's about two to four times smaller than theirs, which we haven't explained."}, "results": {"r²SCAN": {"mean_conductivity_at_300_K_without_free_carriers_W_per_m_K": {"pure": 128, "1e17 per cm³": 127, "1e18 per cm³": 119, "1e19 per cm³": 83.3, "1e20 per cm³": 35.3, "1e21 per cm³": 12.7}, "defects_per_cm3_that_lower_it_by": {"a tenth": 1.6e+18, "half": 2.3e+19}, "with_1e20_defects_per_cm3": {"fall_at_300_K_percent": 72, "added_thermal_resistivity_at_300_K_m_K_per_kW": 20, "conductivity_at_300_K_with_part_of_the_scattering_W_per_m_K": {"the change of mass alone": 87.3, "the change of the bonds alone": 33.7}, "other_conductivities_W_per_m_K": {"at 200 K": {"pure": 194, "with_defects": 49.2}, "at 400 K": {"pure": 95.0, "with_defects": 29.0}, "at 600 K": {"pure": 61.1, "with_defects": 22.3}, "with boundaries that limit free paths to 20 nm, at 300 K": {"pure": 10.5, "with_defects": 6.62}, "with boundaries that limit free paths to 100 nm, at 300 K": {"pure": 29.5, "with_defects": 11.6}, "with boundaries that limit free paths to 1000 nm, at 300 K": {"pure": 73.1, "with_defects": 18.5}}, "below_which_half_of_the_heat_is_carried_by_relaxation_times_at_300_K": {"frequency_THz": {"pure": 2.1}, "free_path_nm": {"pure": 780}}, "mean_scattering_rates_of_phonons_at_300_K_per_ns": {"0.5 THz": {"by_the_defects": 0.074, "by_their_mass_alone": 0.0058, "by_their_bonds_alone": 0.07, "in_the_pure_crystal": 0.74}, "1 THz": {"by_the_defects": 1.3, "by_their_mass_alone": 0.092, "by_their_bonds_alone": 1.4, "in_the_pure_crystal": 1.9}, "1.5 THz": {"by_the_defects": 10, "by_their_mass_alone": 0.47, "by_their_bonds_alone": 13, "in_the_pure_crystal": 2.6}, "2 THz": {"by_the_defects": 72, "by_their_mass_alone": 1.6, "by_their_bonds_alone": 150, "in_the_pure_crystal": 4.0}, "3 THz": {"by_the_defects": 100, "by_their_mass_alone": 13, "by_their_bonds_alone": 100, "in_the_pure_crystal": 22}, "4 THz": {"by_the_defects": 110, "by_their_mass_alone": 54, "by_their_bonds_alone": 120, "in_the_pure_crystal": 33}}}, "lowest_resonance": "none up to 4.8 THz, below which over 90% of the pure crystal's heat is carried", "the_guest's_neighbours": [{"to": "2 Si", "distance_Å": 1.67, "stretching_constant_eV_per_Å2": 17.8}, {"to": "2 Si", "distance_Å": 3.1, "stretching_constant_eV_per_Å2": 0.7}], "Ge's_neighbours_in_the_pure_crystal": [{"to": "4 Si", "distance_Å": 2.4, "stretching_constant_eV_per_Å2": 7.3}], "principal_stiffnesses_against_moving_that_atom_alone_eV_per_Å2": {"O": [2.4, 4.8, 37.9], "Ge in the pure crystal": [12.7, 12.7, 12.7]}}, "HSE06": {"mean_conductivity_at_300_K_without_free_carriers_W_per_m_K": {"pure": 133, "1e17 per cm³": 132, "1e18 per cm³": 123, "1e19 per cm³": 85.3, "1e20 per cm³": 36.5, "1e21 per cm³": 13.3}, "defects_per_cm3_that_lower_it_by": {"a tenth": 1.4e+18, "half": 2.2e+19}, "with_1e20_defects_per_cm3": {"fall_at_300_K_percent": 73, "added_thermal_resistivity_at_300_K_m_K_per_kW": 20, "conductivity_at_300_K_with_part_of_the_scattering_W_per_m_K": {"the change of mass alone": 90.9, "the change of the bonds alone": 35.0}, "other_conductivities_W_per_m_K": {"at 200 K": {"pure": 203, "with_defects": 51.2}, "at 400 K": {"pure": 99.5, "with_defects": 29.8}, "at 600 K": {"pure": 64.4, "with_defects": 22.9}, "with boundaries that limit free paths to 20 nm, at 300 K": {"pure": 10.7, "with_defects": 6.69}, "with boundaries that limit free paths to 100 nm, at 300 K": {"pure": 30.5, "with_defects": 11.6}, "with boundaries that limit free paths to 1000 nm, at 300 K": {"pure": 75.5, "with_defects": 18.3}}, "below_which_half_of_the_heat_is_carried_by_relaxation_times_at_300_K": {"frequency_THz": {"pure": 2.2}, "free_path_nm": {"pure": 810}}, "mean_scattering_rates_of_phonons_at_300_K_per_ns": {"0.5 THz": {"by_the_defects": 0.076, "by_their_mass_alone": 0.0056, "by_their_bonds_alone": 0.072, "in_the_pure_crystal": 0.68}, "1 THz": {"by_the_defects": 1.4, "by_their_mass_alone": 0.089, "by_their_bonds_alone": 1.4, "in_the_pure_crystal": 1.9}, "1.5 THz": {"by_the_defects": 11, "by_their_mass_alone": 0.46, "by_their_bonds_alone": 14, "in_the_pure_crystal": 2.6}, "2 THz": {"by_the_defects": 82, "by_their_mass_alone": 1.5, "by_their_bonds_alone": 170, "in_the_pure_crystal": 3.8}, "3 THz": {"by_the_defects": 110, "by_their_mass_alone": 13, "by_their_bonds_alone": 110, "in_the_pure_crystal": 22}, "4 THz": {"by_the_defects": 110, "by_their_mass_alone": 53, "by_their_bonds_alone": 120, "in_the_pure_crystal": 30}}}, "lowest_resonance": {"frequency_THz": 3.0}, "the_guest's_neighbours": [{"to": "2 Si", "distance_Å": 1.67, "stretching_constant_eV_per_Å2": 17.8}, {"to": "2 Si", "distance_Å": 3.1, "stretching_constant_eV_per_Å2": 0.7}], "Ge's_neighbours_in_the_pure_crystal": [{"to": "4 Si", "distance_Å": 2.4, "stretching_constant_eV_per_Å2": 7.7}], "principal_stiffnesses_against_moving_that_atom_alone_eV_per_Å2": {"O": [2.5, 5.0, 38.5], "Ge in the pure crystal": [13.1, 13.1, 13.1]}}, "PBEsol": {"mean_conductivity_at_300_K_without_free_carriers_W_per_m_K": {"pure": 107, "1e17 per cm³": 106, "1e18 per cm³": 96.5, "1e19 per cm³": 65.4, "1e20 per cm³": 28.3, "1e21 per cm³": 10.1}, "defects_per_cm3_that_lower_it_by": {"a tenth": 9.9e+17, "half": 1.9e+19}, "with_1e20_defects_per_cm3": {"fall_at_300_K_percent": 74, "added_thermal_resistivity_at_300_K_m_K_per_kW": 26, "conductivity_at_300_K_with_part_of_the_scattering_W_per_m_K": {"the change of mass alone": 76.2, "the change of the bonds alone": 27.4}, "other_conductivities_W_per_m_K": {"at 200 K": {"pure": 168, "with_defects": 39.1}, "at 400 K": {"pure": 77.5, "with_defects": 23.1}, "at 600 K": {"pure": 48.1, "with_defects": 17.6}, "with boundaries that limit free paths to 20 nm, at 300 K": {"pure": 9.7, "with_defects": 5.93}, "with boundaries that limit free paths to 100 nm, at 300 K": {"pure": 26.1, "with_defects": 9.82}, "with boundaries that limit free paths to 1000 nm, at 300 K": {"pure": 61.0, "with_defects": 14.6}}, "below_which_half_of_the_heat_is_carried_by_relaxation_times_at_300_K": {"frequency_THz": {"pure": 1.9}, "free_path_nm": {"pure": 840}}, "mean_scattering_rates_of_phonons_at_300_K_per_ns": {"0.5 THz": {"by_the_defects": 0.15, "by_their_mass_alone": 0.0071, "by_their_bonds_alone": 0.14, "in_the_pure_crystal": 0.9}, "1 THz": {"by_the_defects": 3.1, "by_their_mass_alone": 0.11, "by_their_bonds_alone": 3.3, "in_the_pure_crystal": 2.1}, "1.5 THz": {"by_the_defects": 37, "by_their_mass_alone": 0.6, "by_their_bonds_alone": 120, "in_the_pure_crystal": 2.7}, "2 THz": {"by_the_defects": 190, "by_their_mass_alone": 2.3, "by_their_bonds_alone": 170, "in_the_pure_crystal": 7.5}, "3 THz": {"by_the_defects": 100, "by_their_mass_alone": 24, "by_their_bonds_alone": 110, "in_the_pure_crystal": 34}, "4 THz": {"by_the_defects": 110, "by_their_mass_alone": 58, "by_their_bonds_alone": 110, "in_the_pure_crystal": 35}}}, "lowest_resonance": {"frequency_THz": 1.9}, "the_guest's_neighbours": [{"to": "2 Si", "distance_Å": 1.68, "stretching_constant_eV_per_Å2": 16.5}, {"to": "2 Si", "distance_Å": 3.04, "stretching_constant_eV_per_Å2": 0.5}], "Ge's_neighbours_in_the_pure_crystal": [{"to": "4 Si", "distance_Å": 2.41, "stretching_constant_eV_per_Å2": 7.2}], "principal_stiffnesses_against_moving_that_atom_alone_eV_per_Å2": {"O": [1.6, 3.9, 35.5], "Ge in the pure crystal": [12.0, 12.0, 12.0]}}}, "agreement": "At 300 K, 1e20 of these defects per cm³ lower the mean conductivity by 72% in r²SCAN, 73% in HSE06 and 74% in PBEsol. So the methods roughly agree on the added resistivity, whose largest value is 1.31 times the smallest. Beside that of the Ge that it replaces, the guest's mean stiffness is 18% higher in r²SCAN, 17% higher in HSE06 and 14% higher in PBEsol. In every method the change of the bonds alone scatters more than that of mass. The lowest resonance is at 3.0 THz in HSE06 and 1.9 THz in PBEsol, but r²SCAN has none in the range that was searched.", "structure": {"host": {"cell_in_Å": {"r²SCAN": {"a": 5.553}, "HSE06": {"a": 5.546}, "PBEsol": {"a": 5.56}}, "sites_in_r²SCAN": [["Ge", "4a", 0.0, 0.0, 0.0], ["Si", "4c", 0.25, 0.25, 0.25]], "starting_structure": "a calculated one from the Materials Project"}, "the_guest's_place_in_r²SCAN_as_fractions_of_the_cell": [0.0, 0.782, 0.0], "nearby_atoms_in_r²SCAN_in_Å_from_the_guest_with_x_along_a_and_y_in_the_plane_of_a_and_b": [["O", 0.0, 0.0, 0.0], ["Si", -1.16, -0.32, 1.16], ["Si", 1.16, -0.33, -1.16], ["Si", 1.21, 2.59, 1.21], ["Si", -1.21, 2.59, -1.21], ["Ge", -2.79, -1.61, -0.04], ["Ge", 0.04, -1.61, 2.79], ["Ge", 2.79, -1.61, 0.04], ["Ge", -0.04, -1.61, -2.79], ["Si", 1.42, -3.01, 1.42], ["Si", -1.42, -3.01, -1.42], ["Ge", -2.58, 1.2, 2.58], ["Ge", 2.59, 1.19, -2.59], ["Ge", -2.68, 1.28, -2.68], ["Ge", 2.68, 1.28, 2.68]]}, "notes": {"on all the methods": ["These values are for this defect alone, spread at random, with no clusters or precipitates. The higher concentrations may be far more than the crystal can dissolve.", "A charged defect comes with free carriers or with other defects that balance its charge, and their own scattering is left out, as is any heat that carriers conduct. For a shallow dopant, the free carriers can scatter more than the dopant does.", "Scattering by the defect's spin, or by its hopping between equivalent distortions, is left out.", "In r²SCAN the guest has moved 1.2 Å off the site of the Ge that it replaces, so it isn't a plain substitution, and is more like an interstitial beside a vacancy.", "Spin–orbit coupling is left out.", "In r²SCAN, the added resistivity at 1e20 per cm³ changes by 1.7% without the finest mesh of wavevectors, by relaxation times, and by 0.62% if the second neighbours' own force constants come from the strain alone.", "In the small supercell, one k-point leaves a force of up to 0.12 eV/Å in r²SCAN on the structure that was relaxed with several. So the defect feels its periodic images strongly there, and the other methods' differences from r²SCAN are less sure.", "The real material's atoms are disordered, which scatters phonons strongly. This ordered model conducts much better, so a defect lowers its conductivity by a larger share.", "The pure crystal's own force constants and scattering rates were calculated once beforehand, in 105 core-hours, which the runs below leave out.", "VASP prints its BRMIX warning once in a charged cell's first, rough run, since that starts from neutral atoms' density. That one is harmless."], "on PBEsol": ["The guest is held so loosely that it would move by 0.18 Å (root mean square) along its softest direction at 300 K, against 0.08 Å in the pure crystal. Harmonic force constants describe that poorly, so these values are rough.", "Force constants that should be equal differ from their mean by up to 0.38 eV/Å², or 3.1% of a host atom's stiffness, so they are rough.", "Left free, it lost some of the symmetry of r²SCAN's structure in the small supercell, but gained under 1 meV by that. The single k-point lacks that symmetry too and is the likely cause, so it was relaxed again with the symmetry held, and that is the structure used."]}, "run_times": ["r²SCAN relaxation in VASP, 3 runs (64 to 216 atoms): 788 to 2,316 s each on 32 vCPUs (AMD EPYC, Intel Xeon).", "r²SCAN relaxation in VASP (64 atoms): 88 s on 16 vCPUs (AMD EPYC).", "r²SCAN force constants in VASP, 2 runs (64 atoms): 1,091 to 1,571 s each on 16 vCPUs (AMD EPYC).", "the change in the force constants, and the supercell's stability, 4 runs: 2 s each on 4 vCPUs (AMD EPYC).", "r²SCAN force constants in VASP, 7 runs (216 atoms): 2,109 to 5,390 s each on 32 vCPUs (AMD EPYC, Intel Xeon).", "the change in the force constants, matched between the supercells, 3 runs: 1 s each on 4 vCPUs (Intel Xeon).", "the T-matrix, and the Boltzmann equation in phono3py, 3 runs: 337 to 492 s each on 16 vCPUs (AMD EPYC, Intel Xeon).", "the scattering's phase shifts, for any resonances, 3 runs: 72 to 79 s each on 16 vCPUs (Intel Xeon).", "HSE06 relaxation in VASP (64 atoms): 1,180 s on 16 vCPUs (AMD EPYC).", "HSE06 single point, with the orbitals' phases, in VASP (64 atoms): 361 s on 16 vCPUs (AMD EPYC).", "HSE06 force constants in VASP, 7 runs (64 atoms): 1,179 to 2,052 s each on 16 vCPUs (AMD EPYC, Intel Xeon).", "PBEsol relaxation in VASP, 2 runs (64 atoms): 224 to 268 s each on 16 vCPUs (AMD EPYC, Intel Xeon).", "PBEsol force constants in VASP (64 atoms): 1,000 s on 16 vCPUs (AMD EPYC)."]}